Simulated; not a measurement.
{"subject": "Diffusion of one Pd adatom at a B step (with a triangular microfacet) of Ru(0001)", "series": ["Adatoms at a B step (with a triangular microfacet) of Ru(0001), in which the adatom changes", "Pd adatoms at a B step (with a triangular microfacet) of metals' close-packed faces, in which the substrate's metal changes"], "substrate": "The cell has Ru₁₀₈ and one adatom, in 8.07 × 19.12 Å at 90°, and is 24.6 Å high. It was cut from the hcp crystal (a = 2.691 Å in PBEsol, and r²SCAN+rVV10's c/a of 1.577), with close-packed rows along x, and its lowest 54 atoms are held. The slab is the vicinal (1 0 -1 8) face, whose straight steps have no kinks and lie only four or five rows apart. The clean slab was relaxed in each semilocal method, also from one random shake, which found nothing lower by over 0.02 eV. No other reconstruction was tried, whatever the real face does.", "method": {"PBEsol": "Plane-wave PAW in the DFT code, with a cutoff of 420 eV (the middle of a smooth one), 4 × 2 k-points shifted off Γ, Gaussian smearing of 0.15 eV extrapolated to zero, and a dipole correction. Sites and saddles were run without spin, unless a test of each found a lower magnetic state. Each site and saddle is converged to 0.03 eV/Å on DFT's own forces, and each saddle's DFT curvature along its path is negative or nearly zero, unless a doubt says otherwise. Forces had an SCF tolerance of 1e-6 eV an atom, which is looser than the default. Each energy had the default, and the program's search for lower electronic states. In a magnetic slab that search keeps the order of the slab's moments.", "r²SCAN+rVV10": "Converged in the same way at its own lattice constant (+0.2%), with a cutoff of 450 eV. Its points began at PBEsol's, and it had no search of its own for other sites or paths.", "RPBE": "Converged in the same way at its own lattice constant (+1.6%), with a cutoff of 420 eV. Its points began at PBEsol's, and it had no search of its own for other sites or paths.", "search": "The learned potential PET-MAD-S v1.6.0 and then PET-OMAD-S v1.0.0, corrected to this case's 38 PBEsol points, proposed the structures. From 17 unlike places it found 10 sites and traced 5 paths between sites, and 3 exchanges with one surface atom, of which DFT followed the lowest if it came within about 0.6 eV of the hops. Every energy here is DFT's, but which sites a saddle joins, and the stability of each point in other directions, rest on that corrected potential.", "left_out": "The energies have no zero-point or thermal part, and no spin–orbit coupling. The cell is neutral, and the surface has no defects but those named."}, "known_errors": ["Against 5 measured barriers along steps, r²SCAN+rVV10's median error is 35% (0.27 eV), and against 10 measured Ehrlich–Schwoebel barriers it is 0.15 eV (120% of their mean size), with 0.68 eV the worst. PBEsol's are 39% and 136%, and RPBE's 30% and 98%. Always guessing the median measured value would err by 18% and 0.05 eV (44%), so both miss our marks. It was noticed afterwards that one measured descent probably counts from a trap at the step's brink. Counted so, r²SCAN+rVV10's median error falls to 0.10 eV (85%), which still misses. Real steps have kinks, at which descent can be easier. On flat faces, mostly of metals, r²SCAN+rVV10's barriers have a median error of 26% against 87 measurements, which misses our mark of 20%.", "Against 26 measured adsorption energies of metal atoms, nearly all on metals, r²SCAN+rVV10's median error is 26% (0.53 eV; always guessing the measured median gives 15%), and it binds too strongly in 21. That misses our mark of 10%.", "A harder search from other starts, begun on another potential, was made for 7 random cases of this sort (1 slower one had not ended, and may do worse). It changed none of 27 barriers by over 0.03 eV, and 1 more had a value in only one of the searches. Rearranged structures are only met by chance, and it met one over 0.1 eV below the usual search's lowest in none of those cases.", "In 4 random cases at steps, one more layer with a finer k-mesh and more vacuum changed barriers by a mean of 0.02 eV (4% of their mean size) and at most 0.05 eV, and adsorption energies by a mean of 0.01 eV (1% or less of their mean size) and at most 0.01 eV. It changed one case's Ehrlich–Schwoebel barriers by more, from +0.09 to -0.06 eV by a hop, and from -0.07 to -0.16 by exchange. Wider terraces weren't tried. "], "meanings": "An adsorption energy is from the clean slab and the free atom, and is negative where the atom binds. The terrace's hop runs along the step, between the first and second rows behind the edge's own. A barrier for descending counts from the lowest site at the brink, or from the terrace's if the brink has none. An Ehrlich–Schwoebel barrier is the descent's saddle less that of the terrace's hop. In an exchange the adatom takes the place of an atom of the edge, and pushes it out to the step's foot. Exchange on the terrace and along the foot isn't covered, though on some (100) faces it is the terrace's easier move.", "doubts": ["Some of these results are doubtful; see the notes after them."], "energies_eV": {"barrier for hopping on the terrace": {"PBEsol": 0.209, "r²SCAN+rVV10": 0.212, "RPBE": 0.174}, "barrier for hopping along the step's foot": {"PBEsol": 0.536, "r²SCAN+rVV10": 0.497, "RPBE": 0.438}, "barrier for descending by a hop": {"PBEsol": 0.586, "r²SCAN+rVV10": 0.567, "RPBE": 0.47}, "Ehrlich–Schwoebel barrier, by a hop": {"PBEsol": 0.402, "r²SCAN+rVV10": 0.401, "RPBE": 0.309}, "barrier for descending by exchange": {"PBEsol": 1.178, "r²SCAN+rVV10": 1.021, "RPBE": 1.132}, "Ehrlich–Schwoebel barrier, by exchange": {"PBEsol": 0.993, "r²SCAN+rVV10": 0.855, "RPBE": 0.971}, "energy at the step's foot, from the terrace": {"PBEsol": -0.717, "r²SCAN+rVV10": -0.676, "RPBE": -0.509}, "adsorption energy at the step's foot": {"PBEsol": -4.805, "r²SCAN+rVV10": -4.762, "RPBE": -3.561}}, "agreement_between_methods": ["The barrier for hopping along the step's foot spans 0.098 eV among these 3 methods, or 20% of their mean size.", "The adsorption energy at the step's foot spans 1.244 eV among these 3 methods, or 28% of their mean size.", "Of descent by a hop and descent by exchange, descent by a hop is lower in PBEsol, r²SCAN+rVV10 and RPBE.", "They agree on the sign of each energy that more than one of them gives."], "rates_per_second": {"about": "At 25, 100, 250 and 400 °C, for crossing one copy of that saddle from the site that its barrier counts from, by transition-state theory with no tunnelling or recrossing. Every method takes PBEsol's prefactors, which treat the adatom alone, on a held slab, as a quantum harmonic oscillator. The prefactors haven't been checked against measurements, and an error of 0.1 eV in a barrier changes a rate 49-fold at 25 °C and 5.6-fold at 400 °C.", "hopping on the terrace": {"prefactor": "2.0e12, 2.0e12, 2.0e12, 2.0e12 (from vibrations of 2.2, 2.3 and 5.2 THz at the site, and 2.5 and 5.2 THz across the saddle)", "note": "The barrier is under 3 kT from 400 °C in RPBE. The motion is then no longer by separate hops, and the rate is only a scale.", "PBEsol": "6.0e8, 3.1e9, 2.0e10, 5.6e10", "r²SCAN+rVV10": "5.3e8, 2.8e9, 1.8e10, 5.3e10", "RPBE": "2.3e9, 9.1e9, 4.3e10, 1.0e11", "fastest_over_slowest": "4.4, 3.3, 2.3, 1.9"}, "hopping along the step's foot": {"prefactor": "1.5e12, 1.5e12, 1.5e12, 1.5e12 (from vibrations of 1.8, 3.2 and 4.9 THz at the site, and 4.2 and 4.5 THz across the saddle)", "PBEsol": "1.3e3, 8.6e4, 1.0e7, 1.4e8", "r²SCAN+rVV10": "5.9e3, 2.9e5, 2.4e7, 2.8e8", "RPBE": "5.9e4, 1.8e6, 9.0e7, 7.8e8", "fastest_over_slowest": "45, 21, 8.8, 5.4"}, "descending by a hop": {"prefactor": "1.4e12, 1.4e12, 1.4e12, 1.4e12 (from vibrations of 2.0, 2.1 and 5.3 THz at the site, and 3.1 and 5.3 THz across the saddle)", "PBEsol": "1.8e2, 1.7e4, 3.2e6, 5.8e7", "r²SCAN+rVV10": "3.7e2, 3.1e4, 4.9e6, 8.1e7", "RPBE": "1.6e4, 6.4e5, 4.2e7, 4.3e8", "fastest_over_slowest": "91, 37, 13, 7.4"}, "descending by exchange": {"prefactor": "2.0e12, 2.0e12, 2.0e12, 2.0e12 (assumed to be that for hopping on the terrace, so these rates may be tenfold off or more)", "PBEsol": "2.5e-8, 2.5e-4, 9.1e0, 3.1e3", "r²SCAN+rVV10": "1.1e-5, 3.3e-2, 3.0e2, 4.6e4", "RPBE": "1.5e-7, 1.0e-3, 2.5e1, 6.8e3", "fastest_over_slowest": "4.5e2, 1.3e2, 33, 15"}}, "sites_and_saddles_in_PBEsol": {"terrace site": {"nearest_neighbours_A": "3 Ru at 2.56", "distance_beyond_the_edge's_row_A": -3.76, "height_over_the_edge's_row_A": 2.02, "most_displaced_atom_of_the_slab": "Ru, by 0.06 Å", "adatom's_Bader_charge_e": -0.16, "adatom's_Hirshfeld_moment_muB": 0.0, "change_in_the_work_function_eV": -0.19, "atoms_around_the_adatom_A": "Pd 0.00 0.00 0.00; Ru 0.00 2.01 -1.58; Ru 1.38 -0.37 -2.12; Ru -1.39 -0.37 -2.12; Ru 2.69 1.95 -1.61; Ru -2.70 1.95 -1.61; Ru 0.00 -2.61 -2.63; Ru 0.00 0.88 -3.94"}, "saddle on the terrace": {"energy_over_the_terrace_site_eV": 0.209, "nearest_neighbours_A": "1 Ru at 2.50, 1 Ru at 2.51, 1 Ru at 2.93", "distance_beyond_the_edge's_row_A": -3.28, "height_over_the_edge's_row_A": 2.09, "most_displaced_atom_of_the_slab": "Ru, by 0.05 Å", "adatom's_Bader_charge_e": -0.16, "adatom's_Hirshfeld_moment_muB": 0.0, "change_in_the_work_function_eV": -0.18, "adatom's_rough_share_of_the_motion_along_the_path": 0.97, "atoms_around_the_adatom_A": "Pd 0.00 0.00 0.00; Ru -0.54 -0.81 -2.31; Ru 0.86 1.55 -1.77; Ru -1.82 1.48 -1.76; Ru 2.16 -0.78 -2.27; Ru -0.51 3.67 -1.30; Ru -3.20 -0.79 -2.29"}, "site at the brink": {"energy_over_the_terrace_site_eV": 0.025, "nearest_neighbours_A": "3 Ru at 2.57", "distance_beyond_the_edge's_row_A": -1.46, "height_over_the_edge's_row_A": 2.06, "most_displaced_atom_of_the_slab": "Ru, by 0.04 Å", "adatom's_Bader_charge_e": -0.17, "adatom's_Hirshfeld_moment_muB": 0.0, "change_in_the_work_function_eV": -0.18, "atoms_around_the_adatom_A": "Pd 0.00 0.00 0.00; Ru 0.00 1.91 -1.72; Ru -1.36 -0.30 -2.16; Ru 1.36 -0.30 -2.16; Ru -2.70 1.89 -1.67; Ru 2.70 1.89 -1.67; Ru 0.00 -2.58 -2.66; Ru 0.00 0.92 -3.99"}, "saddle of the descent by a hop": {"energy_over_the_terrace_site_eV": 0.611, "nearest_neighbours_A": "2 Ru at 2.44", "distance_beyond_the_edge's_row_A": 1.08, "height_over_the_edge's_row_A": 1.67, "most_displaced_atom_of_the_slab": "Ru, by 0.11 Å", "adatom's_Bader_charge_e": -0.18, "adatom's_Hirshfeld_moment_muB": 0.0, "change_in_the_work_function_eV": -0.13, "adatom's_rough_share_of_the_motion_along_the_path": 0.99, "atoms_around_the_adatom_A": "Pd 0.00 0.00 0.00; Ru 1.46 -0.67 -1.84; Ru -1.46 -0.67 -1.84; Ru 0.00 0.66 -3.60; Ru 0.00 -2.84 -2.33; Ru 4.04 -0.69 -1.88; Ru 1.35 2.90 -3.18; Ru -1.35 2.90 -3.18; Ru 2.69 0.67 -3.60; Ru -2.69 0.67 -3.60"}, "saddle of the descent by exchange": {"energy_over_the_terrace_site_eV": 1.203, "nearest_neighbours_A": "1 Ru at 2.48, 1 Ru at 2.51, 1 Ru at 2.60", "distance_beyond_the_edge's_row_A": -0.66, "height_over_the_edge's_row_A": 1.43, "most_displaced_atom_of_the_slab": "Ru, by 1.33 Å, with its neighbours 1 Ru at 2.36, 1 Pd at 2.48, 1 Ru at 2.56, 1 Ru at 2.61, 1 Ru at 2.76 Å", "adatom's_Bader_charge_e": -0.25, "adatom's_Hirshfeld_moment_muB": 0.0, "change_in_the_work_function_eV": -0.07, "adatom's_rough_share_of_the_motion_along_the_path": 0.4, "atoms_around_the_adatom_A": "Pd 0.00 0.00 0.00; Ru -0.44 2.23 -0.99; Ru 1.30 -1.27 -1.73; Ru -1.51 -1.25 -1.72; Ru 2.56 0.95 -1.22; Ru -2.75 1.04 -1.26; Ru -0.12 0.02 -3.55; Ru 1.19 2.31 -2.96; Ru -1.49 2.32 -3.11; Ru -0.13 -3.50 -2.24"}, "site at the step's foot": {"energy_over_the_terrace_site_eV": -0.717, "nearest_neighbours_A": "1 Ru at 2.58, 2 Ru at 2.69, 2 Ru at 2.72", "distance_beyond_the_edge's_row_A": 2.37, "height_over_the_edge's_row_A": 0.09, "most_displaced_atom_of_the_slab": "Ru, by 0.04 Å", "adatom's_Bader_charge_e": -0.21, "adatom's_Hirshfeld_moment_muB": 0.0, "change_in_the_work_function_eV": -0.04, "atoms_around_the_adatom_A": "Pd 0.00 0.00 0.00; Ru 0.00 -0.96 -2.39; Ru 1.35 1.31 -1.93; Ru -1.35 1.31 -1.93; Ru 1.35 -2.28 -0.60; Ru -1.36 -2.28 -0.60; Ru 2.70 -0.94 -2.36; Ru -2.70 -0.94 -2.36; Ru 0.00 3.60 -1.43"}, "saddle along the step's foot": {"energy_over_the_terrace_site_eV": -0.181, "nearest_neighbours_A": "1 Ru at 2.48, 1 Ru at 2.49, 2 Ru at 2.91", "distance_beyond_the_edge's_row_A": 2.38, "height_over_the_edge's_row_A": 0.17, "most_displaced_atom_of_the_slab": "Ru, by 0.11 Å", "adatom's_Bader_charge_e": -0.15, "adatom's_Hirshfeld_moment_muB": 0.0, "change_in_the_work_function_eV": -0.06, "adatom's_rough_share_of_the_motion_along_the_path": 0.97, "atoms_around_the_adatom_A": "Pd 0.00 0.00 0.00; Ru 0.00 1.35 -2.08; Ru 0.00 -2.40 -0.67; Ru -1.34 -0.94 -2.40; Ru 1.35 -0.94 -2.40; Ru -2.68 1.30 -2.01; Ru 2.68 1.30 -2.01; Ru -2.69 -2.30 -0.67; Ru 2.69 -2.30 -0.67; Ru -1.34 3.61 -1.52; Ru 1.34 3.61 -1.52"}}, "clean_surface": {"work_function_eV": {"PBEsol": 4.85, "r²SCAN+rVV10": 4.81, "RPBE": 4.54}, "largest_Hirshfeld_moment_of_an_atom_muB": {"PBEsol": 0.0, "r²SCAN+rVV10": 0.88, "RPBE": 0.0}}, "free_atom": {"moment_muB": {"PBEsol": 0.0, "r²SCAN+rVV10": 0.0, "RPBE": 0.0}}, "notes_on_the_results": {"doubts": ["For the saddle of the descent by exchange, the program warned in r²SCAN+rVV10 that a lower magnetic order may exist.", "For the terrace site and saddle of the descent by exchange, the program warned in r²SCAN+rVV10 that it couldn't confirm the electronic state as the lowest.", "The clean slab is magnetic in r²SCAN+rVV10 (up to 0.88 μB on an atom), but not in PBEsol and RPBE. That magnetism may be an error of the functional, which its values then carry."]}, "run_times": ["r²SCAN+rVV10 relaxation of a bulk metal in the DFT code (2 atoms): 12 s on 8 vCPUs (AMD EPYC).", "r²SCAN+rVV10 relaxation of a clean slab (108 atoms): 201 s on one H100.", "PBEsol relaxation of a bulk metal in the DFT code (2 atoms): 8 s on 8 vCPUs (AMD EPYC).", "PBEsol relaxation of a clean slab, 2 runs (108 atoms): 13 to 35 s each on one H100.", "search for sites and paths on the learned potential PET-MAD-S v1.6.0 (109 atoms): 418 s on 8 vCPUs (Intel Xeon).", "PBEsol single points that steer the search in the DFT code, 7 runs (109 atoms): 18 to 24 s each on one H100.", "search for sites and paths on the learned potential PET-OMAD-S v1.0.0, corrected to the DFT points so far, 3 runs (109 atoms): 164 to 416 s each on 8 vCPUs (AMD EPYC, Intel Xeon).", "PBEsol points that settle a minimum, and its search for lower states, in the DFT code, 3 runs (109 atoms): 45 to 62 s each on one H100.", "PBEsol points that settle a saddle, and its search for lower states, in the DFT code, 4 runs (109 atoms): 42 to 128 s each on one H100.", "PBEsol single point of a clean slab, with the search for lower states, in the DFT code (108 atoms): 27 s on one H100.", "PBEsol states of a free atom in the DFT code (1 atoms): 14 s on 8 vCPUs (AMD EPYC).", "PBEsol single points for the adatom's vibrations in the DFT code, 6 runs (109 atoms): 27 to 33 s each on one H100.", "r²SCAN+rVV10 single point of a clean slab, with the search for lower states, in the DFT code (108 atoms): 150 s on one H100.", "r²SCAN+rVV10 states of a free atom in the DFT code (1 atoms): 108 s on 8 vCPUs (AMD EPYC).", "r²SCAN+rVV10 points that settle a minimum, and its search for lower states, in the DFT code, 3 runs (109 atoms): 217 to 274 s each on one H100.", "r²SCAN+rVV10 points that settle a saddle, and its search for lower states, in the DFT code, 4 runs (109 atoms): 217 to 258 s each on one H100.", "RPBE relaxation of a bulk metal in the DFT code (2 atoms): 8 s on 8 vCPUs (AMD EPYC).", "RPBE relaxation of a clean slab, 2 runs (108 atoms): 15 to 30 s each on one H100.", "RPBE single point of a clean slab, with the search for lower states, in the DFT code (108 atoms): 28 s on one H100.", "RPBE states of a free atom in the DFT code (1 atoms): 18 s on 8 vCPUs (AMD EPYC).", "RPBE points that settle a minimum, and its search for lower states, in the DFT code, 3 runs (109 atoms): 41 to 52 s each on one H100.", "RPBE points that settle a saddle, and its search for lower states, in the DFT code, 4 runs (109 atoms): 36 to 72 s each on one H100."]}